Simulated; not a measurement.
{"formula": "Cs3Hg2Br5Cl2", "space_group": "I4/mmm", "property": "orbital make-up of the electronic states", "method": {"name": "r²SCAN+rVV10, with Löwdin's projections of the states", "program": "our DFT code", "known_error": "In our tests on 61 crystals, our DFT code and VASP agreed within 0.05 eV on a centre and 1 point on a share nine times in ten, but another choice of orbitals often changes a share by 10 to 60% of itself, and typically moves a centre by 0.1 eV, or by 0.3 for an early metal's d and 0.7 for a metal's p."}, "notes": ["Our DFT code projects the states on free atoms' orbitals, made orthogonal by Löwdin's method, and our own script averages over energy, so counts and shares are approximate.", "A shell's centre is the mean energy of the middle 80% of its filled states, over all its element's atoms, and its marks are the means around their 10% and 90% points. Its count includes its share of the bonds, so a formally empty shell has one too.", "Energies are from the valence-band top, and states are counted down to −17 eV. A shell may have gaps between its marks, so its centre is a mean and needn't be a level. Weight in a distant band can pull a mark far out, and the centre too.", "The shares of the highest filled and the lowest empty state are means over any states that are degenerate with them. Those within 0.3 eV can differ, since a flatter band nearby can outweigh that state.", "The empty d shell of Cs isn't projected on, so the other atoms' shares take in part of that weight.", "These states are calculated without spin–orbit coupling, which would split Br 4p, Cs 5p and Hg 5d."], "caution": "Some of these results are doubtful; see the notes after them.", "values": {"filled_shells": {"Cs 5p": {"electrons_per_atom": 6.0, "centre_eV": -7.24, "lower_mark_eV": -7.4, "upper_mark_eV": -7.0}, "Hg 5d": {"electrons_per_atom": 10.0, "centre_eV": -6.05, "lower_mark_eV": -6.5, "upper_mark_eV": -4.8}, "Br 4p": {"electrons_per_atom": 5.6, "centre_eV": -1.74, "lower_mark_eV": -4.3, "upper_mark_eV": -0.8}, "Cl 3p": {"electrons_per_atom": 5.7, "centre_eV": -1.93, "lower_mark_eV": -3.6, "upper_mark_eV": -1.3}}, "shares_within_0.3_eV_of_the_valence_band_top_percent": {"Br 4p": 74, "Hg 5d": 14, "Cl 3p": 10, "the rest": 1}, "shares_within_0.3_eV_of_the_conduction_band_bottom_percent": {"Cl 3p": 24, "Br 4p": 6, "Hg 5d": 1, "the rest": 69}, "shares_of_the_highest_filled_state_percent": {"Br 4p": 84, "Hg 5d": 16}, "shares_of_the_lowest_empty_state_percent": {"Cl 3p": 27, "Hg 5d": 1, "the rest": 71}}, "structure": {"cell": {"a": 5.552, "c": 27.816}, "sites": [["Cs", "2a", 0, 0, 0], ["Cs", "4e", 0, 0, 0.1823], ["Hg", "4e", 0, 0, 0.3982], ["Br", "2b", 0, 0, 0.5], ["Br", "8g", 0, 0.5, 0.0954], ["Cl", "4e", 0, 0, 0.3045]], "relaxed_in": "r²SCAN+rVV10", "starting_structure": "a calculated one from the Alexandria database"}, "ground_state": {"method": "r²SCAN+rVV10", "program": "our DFT code", "energy_above_hull_meV_per_atom": 28, "magnetic_order": "none"}, "notes_on_the_results": {"notes": ["The highest energy at which Cs 5p holds most of the states is −6.96 eV, and the next band begins 0.20 eV above that.", "The rest of the states lies in shells that aren't named, such as most elements' outer s, or in no orbital, as between the atoms. At the conduction-band bottom it is so large that the named shells are a poor description. Most metals' empty p shells aren't projected on, so their neighbours' counts and shares take in part of that weight.", "The remaining notes are on the crystal's structure and ground state.", "In r²SCAN+rVV10, a gap as narrow as this crystal's is often half the real one, or less."]}, "run_times": {"this_property": ["Our DFT code, r²SCAN+rVV10 single point with density of states (12 atoms, 6×6×6 k-mesh, 10×10×10 k-mesh for the density of states): 39 s on 16 vCPUs (Intel Xeon)."]}}